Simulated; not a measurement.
{"step": "CH3N(CH2)CH2C(CH2)O* + O* → CH2N(CH2)CH2C(CH2)O* + OH*", "face": "Cu(111)", "about": "Part of a network of reactions for the thermal atomic layer deposition of Cu on itself. The slab was cut from the crystal at rev-vdW-DF2's lattice (a = 3.608 Å), and is 6.2 Å thick, with its lowest 50% of atoms held. In rev-vdW-DF2's tests of this slab with Cl, CO and an adatom, a finer k-mesh than the energies' moved an energy of adsorption by up to 0.02 eV (1.4%), a wider cell (where the site was the same) by 0.03 eV (2.2%), and more held layers by 0.04 eV (3.0%), where the percentages are of those energies' mean size.", "method": "Plane-wave PAW DFT in our DFT code. rev-vdW-DF2 made the structures and vibrations, from starts that learned potentials proposed, and r²SCAN+rVV10, optB88-vdW and RPBE are single points on those structures. optB88-vdW is close kin to rev-vdW-DF2, so their agreement shows little, and RPBE has no dispersion, so it binds large fragments too weakly. A star marks what is adsorbed. Each fragment is alone in its cell on a clean face, where a film that grows is crowded and rough. Energies are electronic, with no zero-point energy unless they say so. The slab is Cu64, with its lowest 32 atoms held, in a cell of 0.90 nm² by 25 Å, with a dipole correction. Its k-mesh is 2×2 shifted for structures and 4×4 shifted for energies, which are extrapolated from a Gaussian smearing of 0.2 eV. Each energy had a search for lower electronic states. rev-vdW-DF2's also tested for a magnet, and the other methods have spin only where it found one. Wavenumbers are with the slab held still, so by the reduced mass the stretch of a bond to one of its atoms is too low, by up to about half where that atom is much the lighter. Reactants and products are each at their lowest found, and apart, from runs that aren't among those timed here. Atoms count as bonded within 1.22 times the sum of their covalent radii plus 0.1 Å, and hollows of different stacking aren't told apart.", "search": "The learned potential PET-MAD began 18 scans and 40 guesses with the bonds half made, and refined the lowest, which it also tried at 24 other places. Another learned potential climbed from 32 copies of the lowest tops. DFT tried 4 of the lowest paths, and a lower one may exist. Moves between sites and conformers are taken to be faster than the step. One calculator jumped between all these structures, which is the likely cause of any warning on its trajectory's energy.", "known_errors": ["Against 15 barriers of small molecules on Ru, Rh, Ir and NiAl, derived from measurements (three are those of functionals that match molecular beams, one of them RPBE), the mean absolute error was 0.41 eV (46% of the mean size) in rev-vdW-DF2, 0.50 (55%) in r²SCAN+rVV10, 0.35 (39%) in optB88-vdW and 0.16 (18%) in RPBE. On average rev-vdW-DF2 put the 7 from the gas 0.56 eV (77%) too low, the 5 splittings on the surface 0.29 eV (31%) too low and the 3 recombinations 0.28 eV (22%) too high. In rev-vdW-DF2, 29 differences between them of over 0.2 eV (0.87 on average) were 58% off, and 86% had the right sign. So rev-vdW-DF2 missed our pass mark (0.2 eV and 25%, with differences under 50% off and 85% right in sign). RPBE met it. Trends between faces are barely tested. No measured case had a halogen, a precursor or a large ligand, or was on Mo or a silicide.", "A random 162 steps were searched again on PET-MAD alone, about three times as hard and from another seed. In rev-vdW-DF2 its top was over 0.1 eV lower (about 14% of a typical barrier) in 24, and that much higher in 11. Only 10 of the lower ones were converged saddles that lead to the products, and those were at most 0.5 eV lower.", "As a test of the program alone, VASP made r²SCAN+rVV10 single points on the same structures for 1099 steps of smaller fragments without spin. Its barriers differed from our DFT code's by a mean 0.004 eV (0.6% of their mean size), and by at most 0.03."], "outcome": "The top is a saddle that was converged on DFT's forces, with a negative curvature along its mode. DFT relaxations from its two sides gave the structures before and after it. Those could stop at 0.05 eV/Å, so either may be a shelf and no true minimum.", "top_above_the_reactants_eV": {"rev-vdW-DF2": 0.66, "r²SCAN+rVV10": 0.92, "optB88-vdW": 0.63, "RPBE": 0.42, "range": "0.50 eV, 76% of their mean size (0.29 eV without RPBE)"}, "reaction_energy_eV": {"rev-vdW-DF2": 0.1, "r²SCAN+rVV10": 0.23, "optB88-vdW": 0.06, "RPBE": -0.05, "range": "0.28 eV, 255% of their mean size (0.17 eV without RPBE)", "signs": "differ, but only by RPBE's"}, "rates": {"about": "By transition-state theory, at kT/h over the highest in free energy of the top and the two sides, with no tunnelling, diffusion or count of equivalent paths. Where two fragments meet, a constant is per site, and is to be multiplied by both coverages. The adsorbate's atoms vibrate harmonically on a rigid slab, with imaginary modes and those under 50 cm⁻¹ raised to that, which understates the entropy of what is loosely bound.", "°C": [200, 300, 400], "forward": {"rev-vdW-DF2_zero_point_change_to_the_top_eV": -0.17, "rev-vdW-DF2_prefactor_over_the_top_at_300_°C_per_s": "3.6e+13", "log10_rate_constant_per_s": {"rev-vdW-DF2": [8.2, 9.2, 10.0], "r²SCAN+rVV10": [5.4, 6.9, 8.0], "optB88-vdW": [8.5, 9.4, 10.1], "RPBE": [10.7, 11.3, 11.7], "range": [5.3, 4.4, 3.7], "range_without_RPBE": [3.1, 2.5, 2.1]}}, "backward": {"rev-vdW-DF2_zero_point_change_to_the_top_eV": -0.13, "rev-vdW-DF2_prefactor_over_the_top_at_300_°C_per_s": "4.9e+12", "log10_rate_constant_per_s": {"rev-vdW-DF2": [8.1, 8.9, 9.5], "r²SCAN+rVV10": [6.8, 7.8, 8.5], "optB88-vdW": [7.9, 8.8, 9.3], "RPBE": [9.0, 9.6, 10.1], "range": [2.2, 1.8, 1.6], "range_without_RPBE": [1.3, 1.1, 1.0]}}}, "in_rev-vdW-DF2": {"apart": {"CH3N(CH2)CH2C(CH2)O*": "C to 1 Cu (×3); O to 1 Cu; N to 1 Cu", "O*": "O to 3 Cu", "CH2N(CH2)CH2C(CH2)O*": "O to 3 Cu; C to 1 Cu (×2)", "OH*": "O to 3 Cu"}, "along_the_path": {"before": {"eV_against_the_top_on_the_structures_mesh": -0.5, "parting_C13–H16_Å": 1.11, "forming_H16–O17_Å": 2.04, "bonded": "C to 1 Cu (×2); O to 2 Cu; O to 3 Cu"}, "top": {"eV_against_the_top_on_the_structures_mesh": 0.0, "parting_C13–H16_Å": 1.41, "forming_H16–O17_Å": 1.18, "bonded": "C to 1 Cu (×2); O to 1 Cu; O to 3 Cu"}, "after": {"eV_against_the_top_on_the_structures_mesh": -0.26, "parting_C13–H16_Å": 2.51, "forming_H16–O17_Å": 0.97, "bonded": "C to 1 Cu (×2); O to 3 Cu"}}, "at_the_top": {"bonds_to_the_slab_Å": {"C1–Cu(s)": [2.13], "O5–Cu(s)": [2.16], "C10–Cu(s)": [2.2], "O17–Cu(s)": [1.96, 1.96, 2.0]}, "own_bonds_Å": {"C1–C4": 1.42, "C4–O5": 1.28, "C4–C6": 1.54, "C6–N9": 1.47, "N9–C10": 1.37, "N9–C13": 1.39, "H16–O17": 1.18}, "bader_charge_e": -1.09, "bader_charges_e": {"C1": -0.18, "C4": 0.75, "O5": -1.14, "C6": 0.31, "N9": -1.1, "C10": 0.3, "C13": 0.27, "O17": -1.04}, "work_function_eV": {"clean": 5.02, "with_it": 3.64}, "d_band_centre_of_the_bonded_atoms_when_clean_eV": -2.44, "largest_move_of_a_slab_atom_Å": 0.17, "wavenumbers_cm-1": "1202i 62 73 92 116 132 173 235 264 279 300 333 360 404 457 487 495 502 569 605 658 694 788 805 831 902 919 987 1009 1065 1095 1190 1198 1220 1258 1273 1338 1381 1401 1406 1437 1445 1458 2931 2986 2992 3002 3008 3077 3105 3109", "structure_Å": "C1 0.00 0.00 2.22; H2 -0.58 0.93 2.26; H3 -0.48 -0.86 2.70; C4 1.40 0.14 2.36; O5 2.07 1.15 1.95; C6 2.12 -0.96 3.15; H7 1.94 -0.75 4.22; H8 1.66 -1.93 2.91; N9 3.57 -1.09 2.98; C10 4.06 -2.21 2.36; H11 3.42 -3.09 2.47; H12 5.12 -2.38 2.53; C13 4.39 -0.04 3.38; H14 5.37 -0.37 3.72; H15 3.88 0.69 4.01; H16 4.80 0.72 2.26; O17 5.19 1.20 1.26; Cu(s) 0.09 -0.30 0.11; Cu(s) 1.42 2.01 0.08; Cu(s) 3.96 -2.45 0.17; Cu(s) 5.25 -0.32 0.01; Cu(s) 3.95 2.04 0.01; Cu(s) 6.60 2.00 0.09"}}, "run_times": ["a search for a fragment's poses with the learned potential PET-MAD (80 atoms): 945 s on 16 vCPUs (Intel Xeon).", "a search for a step's saddles with the learned potential PET-MAD (81 atoms): 1,969 s on 16 vCPUs (AMD EPYC).", "rev-vdW-DF2 search for a saddle and its ends in our DFT code, with the learned potential PET-MAD choosing the steps, 2 runs (81 atoms): 712 to 905 s each on 16 vCPUs (Intel Xeon).", "rev-vdW-DF2 relaxation of a slab in our DFT code (64 atoms): 33 s on 16 vCPUs (AMD EPYC).", "rev-vdW-DF2 single point on a slab in our DFT code, with a search for lower electronic states, 3 runs (64 to 81 atoms): 22 to 503 s each on 16 vCPUs (AMD EPYC, Intel Xeon).", "r²SCAN+rVV10 single point on a slab in our DFT code, with a search for lower electronic states, 2 runs (64 to 81 atoms): 203 to 210 s each on 16 vCPUs (AMD EPYC).", "optB88-vdW single point on a slab in our DFT code, with a search for lower electronic states, 2 runs (64 to 81 atoms): 67 to 73 s each on 16 vCPUs (AMD EPYC, Intel Xeon).", "RPBE single point on a slab in our DFT code, with a search for lower electronic states, 2 runs (64 to 81 atoms): 50 to 175 s each on 16 vCPUs (AMD EPYC, Intel Xeon).", "searches for saddles and their ends with a learned potential, and not DFT (81 atoms): 23 s on one shared H100.", "rev-vdW-DF2 force constants of an adsorbate by finite differences in our DFT code, 3 runs (81 atoms): 439 to 1,650 s each on 16 vCPUs (AMD EPYC, Intel Xeon)."]}